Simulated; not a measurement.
{"step": "CO2* → CO* + O*", "covered_by": "O*, 7 in the cell, or 6.2 a nm²", "face": "Mo(110)", "about": "Part of a network of reactions for the thermal atomic layer deposition of Mo on itself. The slab was cut from the crystal at rev-vdW-DF2's lattice (a = 3.149 Å), and is 6.7 Å thick, with its lowest 50% of atoms held. In rev-vdW-DF2's tests of this slab with Cl, CO and an adatom, a finer k-mesh than the energies' moved an energy of adsorption by up to 0.03 eV (1.5%), a wider cell (where the site was the same) by 0.02 eV (0.8%), and more held layers by 0.02 eV (0.9%), where the percentages are of those energies' mean size. ", "method": "Plane-wave PAW DFT in our DFT code. rev-vdW-DF2 made the structures and vibrations, from starts that learned potentials proposed, and r²SCAN+rVV10, optB88-vdW and RPBE are single points on those structures. optB88-vdW is close kin to rev-vdW-DF2, so their agreement shows little. RPBE has no dispersion, so it binds large fragments too weakly, to the slab and to each other. A star marks what is adsorbed. Energies are electronic, with no zero-point energy unless they say so. PET-MAD ran with D3 dispersion. The slab is Mo64, with its lowest 32 atoms held, in a cell of 1.12 nm² by 22.5 Å, with a dipole correction. Its k-mesh is 2×2 shifted for structures and 3×3 for energies, which are extrapolated from a Gaussian smearing of 0.2 eV. Each energy had a search for lower electronic states. rev-vdW-DF2's also tested for a magnet, and the other methods have spin only where it found one. In a bond or a structure the slab's atoms are marked (s) and the layer's (l), and z is from the slab's highest atom under the layer alone. Atoms count as bonded within 1.22 times the sum of their covalent radii plus 0.1 Å, and hollows of different stacking aren't told apart. Wavenumbers are with the slab held still, so by the reduced mass the stretch of a bond to one of its atoms is too low, by up to about half where that atom is much the lighter. The layer is held still too, so the stretch of a heavy atom's bond to one of its light atoms can be several times too low. The layer's copies are spectators, and whatever the equation names is added to them. Every structure has that same count, which stay whole on the slab but are arranged anew, and its energy is taken against the layer alone, as its own search arranged it, which needn't be the lowest way. What is added can squeeze the spectators into the rest of a small cell, which can cost more than on a wide face at this coverage. Only a metal atom that is added, bare or in a complex, may bond to spectators, and not if one of its ligands is their like. Any other bond to one counts as another species, and so as another step. Whether such a layer would form, or last at a process's temperature, isn't tested here. Each reactant and product is at its lowest found, in a cell of its own with the whole layer.", "the_layer_alone_in_rev-vdW-DF2": {"copies_by_their_bonds": {"O to 3 Mo": 7}}, "search": "The learned potential PET-MAD began 18 scans and 40 guesses with the bonds half made, tried tops in 64 further arrangements of the spectators, and refined the lowest. DFT tried 3 of its lowest paths, and a lower one may exist. Moves between sites, of the spectators too, are taken to be faster than the step.", "known_errors": ["Against 15 barriers of small molecules on Ru, Rh, Ir and NiAl, derived from measurements (three are those of functionals that match molecular beams, one of them RPBE), the mean absolute error was 0.41 eV (46% of the mean size) in rev-vdW-DF2, 0.50 (55%) in r²SCAN+rVV10, 0.35 (39%) in optB88-vdW and 0.16 (18%) in RPBE. On average rev-vdW-DF2 put the 7 from the gas 0.56 eV (77%) too low, the 5 splittings on the surface 0.29 eV (31%) too low and the 3 recombinations 0.28 eV (22%) too high. In rev-vdW-DF2, 29 differences between them of over 0.2 eV (0.87 on average) were 58% off, and 86% had the right sign. So rev-vdW-DF2 missed our pass mark (0.2 eV and 25%, with differences under 50% off and 85% right in sign). RPBE met it. Trends between faces are barely tested. No measured case had a halogen, a precursor or a large ligand, or was on Mo or a silicide.", "That check is of clean faces. Among spectators only two values were checked, water's binding among O on Ru and CO's barrier to burning among O on Rh (with 0.44 of a layer, against the measured 0.5), and the mean absolute error was 0.18 eV (20% of the mean size) in rev-vdW-DF2, 0.33 (37%) in r²SCAN+rVV10, 0.18 (21%) in optB88-vdW and 0.27 (30%) in RPBE. These are too few for a pass.", "A lower arrangement may exist. A fragment that is no step's reactant has seldom had such a start.", "Of 161 random states and tops on covered faces, a search twice as long from another seed found one lower by over 0.1 eV for 29 (18%), by 1.12 eV at most, and only a higher one for 25. It found one for 1 of the 2 that had none.", "In 14 random cases with no spin in the narrower cells, VASP's r²SCAN+rVV10 gave the saddles' heights over their two ends within 0.008 eV of this program's on average (1.0% of their mean size), and 0.04 eV at worst."], "outcome": "The top is a saddle that was converged on DFT's forces, with a negative curvature along its mode. DFT relaxations from its two sides gave the structures before and after it. Those could stop at 0.05 eV/Å, so either may be a shelf and no true minimum.", "top_above_the_reactants_eV": {"covered": {"rev-vdW-DF2": 0.27, "r²SCAN+rVV10": 0.3, "optB88-vdW": 0.29, "RPBE": 0.29, "range": "0.03 eV, 10% of their mean size (0.03 eV without RPBE)"}, "clean": {"rev-vdW-DF2": 0.27, "r²SCAN+rVV10": 0.3, "optB88-vdW": 0.24, "RPBE": 0.19}}, "top_above_the_free_molecule_eV": {"covered": {"rev-vdW-DF2": -0.65, "r²SCAN+rVV10": -0.84, "optB88-vdW": -0.6, "RPBE": 0.35, "range": "1.19 eV, 195% of their mean size (0.24 eV without RPBE)", "signs": "differ, but only by RPBE's"}, "clean": {"rev-vdW-DF2": -1.29, "r²SCAN+rVV10": -1.47, "optB88-vdW": -1.3, "RPBE": -0.39}}, "top_above_the_products_eV": {"covered": {"rev-vdW-DF2": 1.78, "r²SCAN+rVV10": 1.87, "optB88-vdW": 1.84, "RPBE": 1.88, "range": "0.10 eV, 5% of their mean size (0.09 eV without RPBE)"}, "clean": {"rev-vdW-DF2": 1.74, "r²SCAN+rVV10": 1.86, "optB88-vdW": 1.76, "RPBE": 1.77}}, "reaction_energy_eV": {"covered": {"rev-vdW-DF2": -1.51, "r²SCAN+rVV10": -1.58, "optB88-vdW": -1.55, "RPBE": -1.59, "range": "0.08 eV, 5% of their mean size (0.07 eV without RPBE)", "signs": "agree"}, "clean": {"rev-vdW-DF2": -1.47, "r²SCAN+rVV10": -1.56, "optB88-vdW": -1.51, "RPBE": -1.58}}, "rise_of_the_top_from_the_clean_face_eV": {"rev-vdW-DF2": 0.64, "r²SCAN+rVV10": 0.63, "optB88-vdW": 0.7, "RPBE": 0.74, "range": "0.11 eV, 16% of their mean size (0.07 eV without RPBE)", "signs": "agree"}, "rates": {"about": "By transition-state theory, at kT/h over the highest in free energy of the top and the two sides, with no tunnelling, diffusion or count of equivalent paths. Where two fragments meet, a constant is per site, and is to be multiplied by both coverages. The adsorbate's atoms vibrate harmonically on a rigid slab, with imaginary modes and those under 50 cm⁻¹ raised to that, which understates the entropy of what is loosely bound. They leave out the layer's own vibrations and the entropy of its arrangements.", "°C": [200, 300, 400], "forward": {"rev-vdW-DF2_zero_point_change_to_the_top_eV": -0.06, "rev-vdW-DF2_prefactor_over_the_top_at_300_°C_per_s": "1.5e+13", "log10_rate_constant_per_s": {"rev-vdW-DF2": [10.8, 11.3, 11.6], "r²SCAN+rVV10": [10.6, 11.1, 11.5], "optB88-vdW": [10.7, 11.2, 11.5], "RPBE": [10.6, 11.1, 11.5], "range": [0.2, 0.2, 0.1], "range_without_RPBE": [0.2, 0.2, 0.1]}}, "backward": {"rev-vdW-DF2_zero_point_change_to_the_top_eV": -0.03, "rev-vdW-DF2_prefactor_over_the_top_at_300_°C_per_s": "2.6e+12", "log10_rate_constant_per_s": {"rev-vdW-DF2": [-6.3, -3.0, -0.7], "r²SCAN+rVV10": [-7.2, -3.8, -1.3], "optB88-vdW": [-6.9, -3.5, -1.1], "RPBE": [-7.3, -3.8, -1.4], "range": [1.0, 0.8, 0.7], "range_without_RPBE": [0.9, 0.8, 0.6]}}, "from_the_gas": {"about": "Of an ideal gas that is trapped at every collision, and then either leaves or takes this step, on 15 sites a nm². It assumes a free way to where the path begins, which may be a ready hole in the layer, so the real chance may be orders of magnitude lower.", "collisions_per_site_and_s_at_10_Pa": [12000.0, 11000.0, 10000.0], "log10_chance_per_collision_if_the_way_in_is_free": {"rev-vdW-DF2": [0.0, 0.0, 0.0], "r²SCAN+rVV10": [0.0, 0.0, 0.0], "optB88-vdW": [0.0, 0.0, 0.0], "RPBE": [-6.9, -6.2, -5.7], "range": [6.9, 6.2, 5.7], "range_without_RPBE": [0.0, 0.0, 0.0]}}}, "in_rev-vdW-DF2": {"apart": {"CO2*": "O to 2 Mo; C to 3 Mo; O to 1 Mo", "CO*": "C to 3 Mo", "O*": "O to 3 Mo"}, "along_the_path": {"before": {"eV_against_the_top_on_the_structures_mesh": -0.35, "parting_C2–O3_Å": 1.36, "bonded": "O to 1 Mo; C to 3 Mo; O to 2 Mo"}, "top": {"eV_against_the_top_on_the_structures_mesh": 0.0, "parting_C2–O3_Å": 1.62, "bonded": "O to 1 Mo; C to 2 Mo; O to 3 Mo"}, "after": {"eV_against_the_top_on_the_structures_mesh": -1.31, "parting_C2–O3_Å": 2.89, "bonded": "C to 2 Mo; O to 3 Mo"}}, "at_the_top": {"bonds_to_the_slab_Å": {"O1–Mo(s)": [2.33], "C2–Mo(s)": [2.06, 2.3], "O3–Mo(s)": [2.07, 2.18, 2.48]}, "own_bonds_Å": {"O1–C2": 1.23, "C2–O3": 1.62}, "bader_charge_e": -1.37, "bader_charges_e": {"O1": -1.12, "C2": 0.68, "O3": -0.94}, "work_function_eV": {"the_layer_alone": 5.21, "with_it": 5.59}, "wavenumbers_cm-1": "329i 175 190 226 325 387 428 621 1518", "to_the_nearest_spectators_Å": ["O3–O(l) 2.63", "C2–O(l) 3.93", "O3–O(l) 4.58"], "structure_Å": "O1 0.00 0.00 2.19; C2 -0.46 0.92 1.52; O3 -2.08 0.97 1.38; Mo(s) 0.47 -0.50 -0.03; Mo(s) -0.51 2.21 -0.08; Mo(s) -2.31 -0.48 -0.08; Mo(s) -3.29 2.17 0.02; O(l) -4.69 1.19 1.15; O(l) 3.42 1.27 1.10; O(l) -5.52 -2.05 1.18"}}, "doubts": ["The barrier to getting through the layer from the gas has no estimate here, and may be what limits this step."], "run_times": ["a search for a fragment's layers with the learned potential PET-MAD (89 atoms): 1,288 s on 16 vCPUs (AMD EPYC).", "anneals by molecular dynamics, and relaxations with a learned potential, and not DFT (71 atoms): 128 s on one shared H100.", "relaxations with a learned potential, and not DFT (71 atoms): 1 s on one shared H100.", "rev-vdW-DF2 relaxation of a slab in our DFT code, 5 runs (71 atoms): 40 to 63 s each on 16 vCPUs (AMD EPYC).", "rev-vdW-DF2 single point on a slab in our DFT code, with a search for lower electronic states, 3 runs (71 to 74 atoms): 17 to 277 s each on 16 vCPUs (AMD EPYC).", "a search for a fragment's poses with the learned potential PET-MAD (67 atoms): 138 s on 16 vCPUs (AMD EPYC).", "a search for a step's saddles with the learned potential PET-MAD, 2 runs (67 to 74 atoms): 325 to 488 s each on 16 vCPUs (AMD EPYC).", "a search for a fragment's poses among spectators with the learned potential PET-MAD (74 atoms): 128 s on 16 vCPUs (AMD EPYC).", "rev-vdW-DF2 search for a saddle and its ends in our DFT code, with the learned potential PET-MAD choosing the steps (74 atoms): 748 s on 16 vCPUs (AMD EPYC).", "r²SCAN+rVV10 single point on a slab in our DFT code, with a search for lower electronic states, 2 runs (71 to 74 atoms): 104 to 120 s each on 16 vCPUs (AMD EPYC).", "optB88-vdW single point on a slab in our DFT code, with a search for lower electronic states, 2 runs (71 to 74 atoms): 44 to 49 s each on 16 vCPUs (AMD EPYC).", "RPBE single point on a slab in our DFT code, with a search for lower electronic states, 2 runs (71 to 74 atoms): 34 to 35 s each on 16 vCPUs (AMD EPYC).", "rev-vdW-DF2 force constants of an adsorbate by finite differences in our DFT code (74 atoms): 215 s on 16 vCPUs (AMD EPYC)."]}